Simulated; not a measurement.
{"step": "PhEt* + O* → cyclo[C(CHCH3)CHCHCHCHCH]* + OH*", "abbreviations": {"PhEt": "ethylbenzene, C8H10"}, "face": "Mo(111)", "about": "Part of a network of reactions for the thermal atomic layer deposition of Mo on itself. The slab was cut from the crystal at rev-vdW-DF2's lattice (a = 3.149 Å), and is 9.7 Å thick, with its lowest 50% of atoms held. In rev-vdW-DF2 its surface energy is 8% above that of the lowest face that was tried, (110). In rev-vdW-DF2's tests of this slab with Cl, CO and an adatom, a finer k-mesh than the energies' moved an energy of adsorption by up to 0.03 eV (1.5%), a wider cell (where the site was the same) by 0.010 eV (0.6%), and more held layers by 0.06 eV (3.7%), where the percentages are of those energies' mean size.", "method": "Plane-wave PAW DFT in our DFT code. rev-vdW-DF2 made the structures and vibrations, from starts that learned potentials proposed, and r²SCAN+rVV10, optB88-vdW and RPBE are single points on those structures. optB88-vdW is close kin to rev-vdW-DF2, so their agreement shows little, and RPBE has no dispersion, so it binds large fragments too weakly. A star marks what is adsorbed. Each fragment is alone in its cell on a clean face, where a film that grows is crowded and rough. Energies are electronic, with no zero-point energy unless they say so. The slab is Mo84, with its lowest 42 atoms held, in a cell of 1.20 nm² by 27.5 Å, with a dipole correction. Its k-mesh is 2×2 shifted for structures and 3×3 shifted for energies, which are extrapolated from a Gaussian smearing of 0.2 eV. Each energy had a search for lower electronic states. rev-vdW-DF2's also tested for a magnet, and the other methods have spin only where it found one. Wavenumbers are with the slab held still, so by the reduced mass the stretch of a bond to one of its atoms is too low, by up to about half where that atom is much the lighter. Reactants and products are each at their lowest found, and apart, from runs that aren't among those timed here. Atoms count as bonded within 1.22 times the sum of their covalent radii plus 0.1 Å, and hollows of different stacking aren't told apart.", "search": "The learned potential PET-MAD began 18 scans and 40 guesses with the bonds half made, and refined the lowest, which it also tried at 24 other places. Another learned potential climbed from 32 copies of the lowest tops. DFT tried 2 of the lowest paths, and a lower one may exist. Moves between sites and conformers are taken to be faster than the step. One calculator jumped between all these structures, which is the likely cause of any warning on its trajectory's energy.", "known_errors": ["Against 15 barriers of small molecules on Ru, Rh, Ir and NiAl, derived from measurements (three are those of functionals that match molecular beams, one of them RPBE), the mean absolute error was 0.41 eV (46% of the mean size) in rev-vdW-DF2, 0.50 (55%) in r²SCAN+rVV10, 0.35 (39%) in optB88-vdW and 0.16 (18%) in RPBE. On average rev-vdW-DF2 put the 7 from the gas 0.56 eV (77%) too low, the 5 splittings on the surface 0.29 eV (31%) too low and the 3 recombinations 0.28 eV (22%) too high. In rev-vdW-DF2, 29 differences between them of over 0.2 eV (0.87 on average) were 58% off, and 86% had the right sign. So rev-vdW-DF2 missed our pass mark (0.2 eV and 25%, with differences under 50% off and 85% right in sign). RPBE met it. Trends between faces are barely tested. No measured case had a halogen, a precursor or a large ligand, or was on Mo or a silicide.", "A random 162 steps were searched again on PET-MAD alone, about three times as hard and from another seed. In rev-vdW-DF2 its top was over 0.1 eV lower (about 14% of a typical barrier) in 24, and that much higher in 11. Only 10 of the lower ones were converged saddles that lead to the products, and those were at most 0.5 eV lower.", "As a test of the program alone, VASP made r²SCAN+rVV10 single points on the same structures for 1099 steps of smaller fragments without spin. Its barriers differed from our DFT code's by a mean 0.004 eV (0.6% of their mean size), and by at most 0.03."], "outcome": "The top is a saddle that was converged on DFT's forces, with a negative curvature along its mode. DFT relaxations from its two sides gave the structures before and after it. Those could stop at 0.05 eV/Å, so either may be a shelf and no true minimum.", "top_above_the_reactants_eV": {"rev-vdW-DF2": 0.72, "r²SCAN+rVV10": 0.75, "optB88-vdW": 0.74, "RPBE": 0.66, "range": "0.09 eV, 13% of their mean size (0.03 eV without RPBE)"}, "reaction_energy_eV": {"rev-vdW-DF2": 0.09, "r²SCAN+rVV10": 0.05, "optB88-vdW": 0.03, "RPBE": -0.1, "range": "0.19 eV, of values near zero (0.06 eV without RPBE)", "signs": "differ, but only by RPBE's"}, "rates": {"about": "By transition-state theory, at kT/h over the highest in free energy of the top and the two sides, with no tunnelling, diffusion or count of equivalent paths. Where two fragments meet, a constant is per site, and is to be multiplied by both coverages. The adsorbate's atoms vibrate harmonically on a rigid slab, with imaginary modes and those under 50 cm⁻¹ raised to that, which understates the entropy of what is loosely bound.", "°C": [200, 300, 400], "forward": {"rev-vdW-DF2_zero_point_change_to_the_top_eV": -0.14, "rev-vdW-DF2_prefactor_over_the_top_at_300_°C_per_s": "5.1e+12", "log10_rate_constant_per_s": {"rev-vdW-DF2": [6.5, 7.6, 8.4], "r²SCAN+rVV10": [6.2, 7.4, 8.2], "optB88-vdW": [6.3, 7.5, 8.3], "RPBE": [7.2, 8.2, 8.9], "range": [1.0, 0.8, 0.7], "range_without_RPBE": [0.3, 0.2, 0.2]}}, "backward": {"rev-vdW-DF2_zero_point_change_to_the_top_eV": -0.23, "rev-vdW-DF2_prefactor_over_the_top_at_300_°C_per_s": "4.3e+12", "log10_rate_constant_per_s": {"rev-vdW-DF2": [8.4, 9.2, 9.7], "r²SCAN+rVV10": [7.7, 8.6, 9.3], "optB88-vdW": [7.5, 8.4, 9.1], "RPBE": [7.0, 8.0, 8.8], "range": [1.4, 1.2, 0.9], "range_without_RPBE": [0.9, 0.8, 0.6]}}}, "in_rev-vdW-DF2": {"apart": {"PhEt*": "C to 1 Mo (×7); H to 1 Mo", "O*": "O to 4 Mo", "cyclo[C(CHCH3)CHCHCHCHCH]*": "C to 2 Mo; H to 1 Mo; C to 1 Mo (×6)", "OH*": "O to 2 Mo"}, "along_the_path": {"before": {"eV_against_the_top_on_the_structures_mesh": -0.73, "parting_C5–H7_Å": 1.15, "forming_H7–O19_Å": 2.33, "bonded": "C to 1 Mo (×7); H to 1 Mo; O to 2 Mo"}, "top": {"eV_against_the_top_on_the_structures_mesh": 0.0, "parting_C5–H7_Å": 1.5, "forming_H7–O19_Å": 1.29, "bonded": "C to 1 Mo (×7); O to 2 Mo"}, "after": {"eV_against_the_top_on_the_structures_mesh": -0.58, "parting_C5–H7_Å": 2.63, "forming_H7–O19_Å": 0.97, "bonded": "C to 1 Mo (×7); O to 2 Mo"}}, "at_the_top": {"bonds_to_the_slab_Å": {"C5–Mo(s)": [2.4], "C8–Mo(s)": [2.25], "C9–Mo(s)": [2.43], "C11–Mo(s)": [2.31], "C13–Mo(s)": [2.35], "C15–Mo(s)": [2.29], "C17–Mo(s)": [2.35], "O19–Mo(s)": [2.01, 2.08]}, "own_bonds_Å": {"C1–C5": 1.52, "C5–C8": 1.49, "C8–C9": 1.47, "C9–C11": 1.45, "C11–C13": 1.46, "C13–C15": 1.45, "C8–C17": 1.44, "C15–C17": 1.46}, "bader_charge_e": -2.05, "bader_charges_e": {"C1": 0.02, "C5": -0.24, "C8": -0.14, "C9": -0.21, "C11": -0.21, "C13": -0.21, "C15": -0.22, "C17": -0.21, "O19": -1.09}, "work_function_eV": {"clean": 4.27, "with_it": 3.79}, "d_band_centre_of_the_bonded_atoms_when_clean_eV": -0.11, "largest_move_of_a_slab_atom_Å": 0.15, "wavenumbers_cm-1": "1502i 74 129 132 171 210 223 241 251 268 290 317 368 406 421 464 510 539 547 571 633 648 686 723 737 789 814 865 933 938 958 1012 1048 1089 1120 1135 1184 1240 1251 1295 1302 1314 1338 1343 1361 1392 1412 1424 2752 2920 2938 2972 2978 3000 3003 3007 3016", "structure_Å": "C1 0.00 0.00 2.64; H2 1.09 0.16 2.60; H3 -0.35 0.26 3.65; H4 -0.48 0.74 1.95; C5 -0.38 -1.41 2.24; H6 -0.04 -2.13 3.01; H7 0.85 -1.76 1.45; C8 -1.82 -1.66 1.93; C9 -2.85 -0.62 1.83; H10 -2.61 0.32 2.34; C11 -4.25 -1.00 1.82; H12 -4.93 -0.33 2.36; C13 -4.65 -2.40 1.80; H14 -5.58 -2.63 2.34; C15 -3.62 -3.44 1.81; H16 -3.86 -4.35 2.37; C17 -2.21 -3.04 1.84; H18 -1.53 -3.77 2.30; O19 2.09 -2.01 1.21; Mo(s) -0.77 -2.42 0.09; Mo(s) -4.07 0.46 0.04; Mo(s) -4.99 -3.91 0.03; Mo(s) 1.79 -2.92 -0.63; Mo(s) 3.38 -0.94 0.10"}}, "run_times": ["a search for a fragment's poses with the learned potential PET-MAD (102 atoms): 737 s on 16 vCPUs (AMD EPYC).", "a search for a step's saddles with the learned potential PET-MAD (103 atoms): 2,157 s on 16 vCPUs (AMD EPYC).", "rev-vdW-DF2 search for a saddle and its ends in our DFT code, with the learned potential PET-MAD choosing the steps, 2 runs (103 atoms): 1,157 to 4,283 s each on 16 vCPUs (AMD EPYC, Intel Xeon).", "rev-vdW-DF2 relaxation of a slab in our DFT code (84 atoms): 71 s on 16 vCPUs (Intel Xeon).", "rev-vdW-DF2 single point on a slab in our DFT code, with a search for lower electronic states, 3 runs (84 to 103 atoms): 73 to 1,240 s each on 16 vCPUs (AMD EPYC, Intel Xeon).", "r²SCAN+rVV10 single point on a slab in our DFT code, with a search for lower electronic states, 2 runs (84 to 103 atoms): 220 to 278 s each on 16 vCPUs (AMD EPYC).", "optB88-vdW single point on a slab in our DFT code, with a search for lower electronic states, 2 runs (84 to 103 atoms): 70 to 91 s each on 16 vCPUs (AMD EPYC).", "RPBE single point on a slab in our DFT code, with a search for lower electronic states, 2 runs (84 to 103 atoms): 80 to 100 s each on 16 vCPUs (AMD EPYC).", "searches for saddles and their ends with a learned potential, and not DFT (103 atoms): 18 s on one shared H100.", "rev-vdW-DF2 force constants of an adsorbate by finite differences in our DFT code, 4 runs (103 atoms): 606 to 1,552 s each on 16 vCPUs (AMD EPYC, Intel Xeon)."]}